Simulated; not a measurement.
{"formula": "Mg2(PO4)Cl", "space_group": "Pna2_1", "property": "dielectric response", "method": {"name": "r²SCAN perturbation theory, at 0 K", "program": "dft", "known_error": "In our tests against measurements, in r²SCAN, electronic permittivities of main-group and closed-shell compounds were typically 4% too high (65 crystals), and static ones under 20 were 4% off (85, mostly measured at room temperature)."}, "notes": ["The indices and the reflectance, at normal incidence, hold well below the gap and above the vibrations, and the polarisability is by Clausius and Mossotti's relation. A single permittivity is a mean over directions, and the single index and the reflectance follow from the mean electronic permittivity. The principal indices are listed lowest first, and the birefringence is their spread.", "Tensors have x along a and y in the plane of a and b, and a Born tensor is that of the atom at its site's listed position, with a row for each direction of the field. An element's sites are numbered in the structure's order.", "The listed frequencies are harmonic, at Γ and transverse, with each degenerate set given once. Stability away from Γ wasn't calculated.", "The static permittivity is for a cell that keeps its shape, so it leaves out any part from a piezoelectric strain.", "The remaining notes are on the crystal's structure and ground state.", "The gap in r²SCAN is typically 20 to 30% too narrow, by our tests."], "structure": {"cell": {"a": 10.961, "b": 7.913, "c": 4.812}, "sites": [["Mg", "4a", 0.1213, 0.0978, 0], ["Mg", "4a", 0.1276, 0.6644, 0.007], ["P", "4a", 0.167, 0.88, 0.4516], ["O", "4a", 0.0425, 0.8781, 0.2945], ["O", "4a", 0.1521, 0.8808, 0.7679], ["O", "4a", 0.2305, 0.0405, 0.3457], ["O", "4a", 0.2335, 0.7215, 0.3465], ["Cl", "4a", 0.0623, 0.3775, 0.2544]], "relaxed_in": "r²SCAN", "starting_structure": "a calculated one from the Materials Project"}, "values": {"static_permittivity": 6.86, "electronic_permittivity": 2.64, "ionic_permittivity": 4.23, "refractive_index": 1.62, "principal_refractive_indices": [1.618, 1.622, 1.632], "birefringence": 0.014, "reflectance_below_the_gap": 0.057, "electronic_polarisability_Å3_per_formula_unit": 8.79, "static_permittivity_tensor": [[5.59, 0, 0], [0, 7.85, 0], [0, 0, 7.15]], "electronic_permittivity_tensor": [[2.62, 0, 0], [0, 2.66, 0], [0, 0, 2.63]], "born_charges_e": [{"site": "Mg1", "mean": 2.19, "tensor": [[2.16, -0.09, 0.02], [-0.03, 2.31, 0.01], [0, 0.18, 2.1]]}, {"site": "Mg2", "mean": 2.15, "tensor": [[2.05, 0.11, 0.06], [0.04, 2.21, 0.03], [0.15, -0.13, 2.18]]}, {"site": "P", "mean": 3.31, "tensor": [[3.26, 0.06, 0.03], [0.08, 3.3, -0.05], [0.15, -0.03, 3.36]]}, {"site": "O1", "mean": -1.67, "tensor": [[-2.06, 0.04, -0.26], [-0.01, -1.35, 0.04], [-0.24, 0.04, -1.6]]}, {"site": "O2", "mean": -1.68, "tensor": [[-1.27, -0.06, 0.18], [-0.06, -1.42, 0.02], [0.17, -0.02, -2.34]]}, {"site": "O3", "mean": -1.64, "tensor": [[-1.59, -0.45, -0.05], [-0.43, -1.95, 0.36], [-0.09, 0.29, -1.39]]}, {"site": "O4", "mean": -1.64, "tensor": [[-1.59, 0.43, -0.04], [0.41, -1.92, -0.35], [-0.1, -0.28, -1.41]]}, {"site": "Cl", "mean": -1.02, "tensor": [[-0.97, -0.06, 0.28], [-0.02, -1.18, 0.01], [0.27, 0.04, -0.9]]}], "infrared_active_frequencies_cm-1": [87, 95, 102, 112, 116, 118, 129, 141, 160, 161, 163, 168, 181, 186, 190, 197, 205, 216, 224, 234, 235, 256, 256, 265, 275, 277, 282, 294, 296, 298, 314, 319, 319, 346, 357, 364, 369, 372, 383, 397, 398, 407, 418, 425, 434, 516, 542, 544, 553, 553, 563, 609, 612, 617, 636, 643, 663, 955, 960, 965, 998, 1021, 1041, 1052, 1053, 1077, 1077, 1090, 1121], "permittivity_that_each_adds": [0.12, 0.0, 0.01, 0.17, 0.18, 0.02, 0.02, 0.02, 0.0, 0.24, 0.05, 0.0, 0.0, 0.03, 0.32, 0.01, 0.01, 0.01, 0.01, 0.28, 0.01, 0.04, 0.01, 0.03, 0.0, 0.27, 0.54, 0.21, 0.11, 0.0, 0.34, 0.0, 0.0, 0.14, 0.02, 0.04, 0.02, 0.1, 0.0, 0.01, 0.11, 0.05, 0.0, 0.08, 0.0, 0.0, 0.02, 0.0, 0.0, 0.09, 0.0, 0.0, 0.05, 0.0, 0.08, 0.0, 0.01, 0.03, 0.0, 0.0, 0.08, 0.04, 0.0, 0.11, 0.0, 0.07, 0.0, 0.01, 0.0], "other_optical_frequencies_cm-1": [84, 104, 145, 162, 173, 190, 210, 223, 262, 285, 312, 321, 354, 372, 395, 416, 515, 571, 613, 674, 960, 1032, 1102, 1121], "highest_polar_longitudinal_frequency_cm-1": 1136}, "ground_state": {"method": "r²SCAN", "program": "dft", "energy_above_hull_meV_per_atom": 3, "magnetic_order": "none"}, "notes_on_the_results": {"notes": ["Of the 4.23 that the ions add to the mean permittivity, 0.54 comes from the vibration at 282 cm⁻¹ (kinetic energy 50% Mg and 42% O). The lowest vibration that adds 0.1 or more is at 87 cm⁻¹ (36% O, 34% Mg, 19% P and 11% Cl), and adds 0.12. The polar vibrations' mean frequency, weighted by what each adds and taken over inverse squares, is 207 cm⁻¹.", "The lowest optical vibration's kinetic energy is 61% Cl, 23% O and 12% Mg, and the highest one's 58% O and 42% P."]}, "run_times": {"this_property": ["r²SCAN DFPT Γ-point phonons, permittivity and Born charges with their ground state (32 atoms, 45 k-points, further k-points of its own for the field's response): 2.7 min on 16 vCPUs (Intel Xeon)."]}}